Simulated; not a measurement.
{"formula": "Cs2IrCl4F2", "space_group": "C2/m", "property": "magnetic ground state among collinear orders", "method": {"name": "r²SCAN+rVV10", "program": "The DFT code, and the DFT code for spin–orbit coupling, in r²SCAN's locally collinear form", "known_error": "On insulators without a U in our tests, it told rightly whether a magnet has a net moment or is an antiferromagnet in 124 of 135, missed measured ordered moments by 0.4 μB on average, and gave an order to 9 of 22 that really have none. Its competing phases and elements may have used any of our builds. Put on one zero, their energies agreed within 0.13 meV per atom in nine of ten, but about one magnetic run in fifty ended in another state."}, "notes": ["The moments are spins alone, and a site's is that within a sphere whose radius is about 0.4 of its atom's shortest bond. That holds only a third to three quarters of a 4d or 5d ion's spin.", "The values with spin–orbit coupling rest on a further run, with no atom moved and the spins started along c. All the others leave it out.", "Without a U, the gap in r²SCAN+rVV10 of a compound with moments on an open d shell can be several times too narrow."], "caution": "Some of these results are doubtful; see the notes after them.", "structure": {"cell": {"a": 11.697, "b": 6.924, "c": 5.804, "beta": 100.75}, "sites": [["Cs", "4i", 0.3298, 0, 0.6679], ["Ir", "2a", 0, 0, 0], ["Cl", "8j", 0.0893, 0.2382, 0.8124], ["F", "4i", 0.134, 0, 0.2539]], "relaxed_in": "r²SCAN+rVV10", "starting_structure": "a calculated one from the Alexandria database"}, "values": {"magnetic_order": "antiferromagnetic", "kind_of_order_is_decided_in_this_method": true, "net_moment_μB_per_formula_unit": 0.0, "site_moments_μB": {"Ir": [0.48, -0.48], "F": [0.07, -0.07]}, "with_spin_orbit": {"sizes_of_spin_moments_μB": {"Ir": 0.01}}, "without_it_on_the_same_k_points": {"sizes_of_spin_moments_μB": {"Ir": 0.48}}, "list_of_orders": [{"order": "the ground state's order (spins opposed in all of the Ir–Ir pairs at 5.80 Å and half at 6.80 Å)", "energy_meV_per_magnetic_atom": -2.2}, {"order": "spins opposed in all of the Ir–Ir pairs at 5.80 Å and none at 6.80 Å", "energy_meV_per_magnetic_atom": -2.2}, {"order": "spins opposed in all of the Ir–Ir pairs at 5.80 Å and all at 6.80 Å", "energy_meV_per_magnetic_atom": -1.9}, {"order": "parallel spins", "energy_meV_per_magnetic_atom": 0}]}, "ground_state": {"method": "r²SCAN+rVV10", "program": "The DFT code, and the DFT code for spin–orbit coupling, in r²SCAN's locally collinear form", "energy_above_hull_meV_per_atom": 40}, "notes_on_the_results": {"notes": ["By their coarse meshes of k-points, the list's energies can be several meV off.", "Spins are opposed in all of the Ir–Ir pairs at 5.80 Å and in half at 6.80 Å. The spins form alternating (1 1 −1) layers, 4.3 Å apart.", "This is the lowest state found from seven collinear starts. The list's distances and energies, per Ir, are from rougher runs with fewer k-points, on the structure relaxed from parallel spins. With the full k-points, and relaxed only where that promised a gain, this state lies 2.2 meV per Ir below parallel spins. Relaxing this order promised next to no gain, so its structure is the one to which the parallel start relaxed. The list leaves out further states, from 0.0 up.", "In a run with spin–orbit coupling, the spin density nearly cancels within each atom and over the cell, but it doesn't vanish. The magnetic orders were compared without the coupling, which can change which is lowest.", "The two runs' gaps are 0.66 eV with the coupling and 0.38 eV without it, and the gap that is given adds that change to the ground state's own.", "With spin–orbit coupling, Ir's spin density can point many ways within each atom, and r²SCAN has no unique form for that. The run with it takes the locally collinear form, which follows the spin's direction at each point. The gap and Ir's spin can depend strongly on that choice, and on the code. The projected form, which is the DFT code's default and takes only the spin along one axis, tends to give narrower gaps, and the multicollinear form wider ones. None is known to be the most accurate.", "The integral of the spin density's size, whatever its direction, is 1.07 μB per formula unit with the coupling and 1.09 without it."]}}